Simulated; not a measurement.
{"formula": "Na2VF5", "space_group": "C2/c", "property": "relaxed structure and formation energy", "method": {"name": "r²SCAN+U (U = 1 eV on V)", "program": "dft", "known_error": "On oxides and halides with a U in our tests, it missed measured formation enthalpies by 0.03 eV per atom and volumes by 1% on average. Its competing phases and elements may have used any of our builds. Put on one zero, their energies agreed within 0.13 meV per atom in nine of ten, but about one magnetic run in fifty ended in another state."}, "notes": ["A learned potential took the relaxation's first steps, and DFT finished it. No distortion of lower symmetry was looked for, except any that an order of spins or orbitals brings, so the crystal may be unstable against one.", "The hull is built from a list of measured and predicted phases of these elements, in the same method. Most of those were relaxed by a learned potential and then loosely by DFT, which in a few left the potential's cell as it was.", "The energies of the metals with a U, and of O₂, F₂ and Cl₂, each have a shift that is fitted to measured formation enthalpies.", "In our tests on fluorides of Cr and Co, the method favoured the metal's higher valence by about 0.2 eV per metal atom, which bears on the energy above the hull.", "A label such as F1 counts that element's sites, in the structure's order.", "The formation energy is relative to bcc Na, V's fitted energy and F₂'s fitted energy.", "In our tests on five chlorides and bromides, the gap in r²SCAN with a U was up to 1.5 eV too narrow. We have tested no fluoride, whose gap may be several eV too narrow.", "r²SCAN+U can choose the wrong magnetic order, or give one to a crystal that really has none."], "caution": "Some of these results are doubtful; see the notes after them.", "structure": {"cell": {"a": 11.546, "b": 5.366, "c": 7.445, "beta": 113.45}, "sites": [["Na", "8f", 0.1403, 0.4928, 0.2625], ["V", "4a", 0, 0, 0], ["F", "4e", 0, 0.1558, 0.25], ["F", "8f", 0.0733, 0.305, 0.9634], ["F", "8f", 0.1636, 0.1411, 0.6348]], "relaxed_in": "r²SCAN+U (U = 1 eV on V)", "before_relaxation": {"source": "a calculated one from the Alexandria database", "space_group": "C2/c", "cell": {"a": 11.693, "b": 5.481, "c": 7.585, "beta": 112.57}, "sites": [["Na", "8f", 0.1428, 0.4924, 0.264], ["V", "4a", 0, 0, 0], ["F", "4e", 0, 0.1531, 0.25], ["F", "8f", 0.0765, 0.303, 0.9665], ["F", "8f", 0.1627, 0.1454, 0.6307]]}}, "values": {"formation_energy_eV_per_atom": -3.143, "energy_above_hull_meV_per_atom": 2, "band_gap_eV": 2.02, "gap_is_direct": true, "least_direct_gap_eV": 2.02, "density_g_per_cm3": 3.01, "volume_Å3_per_atom": 13.22, "magnetic_order": "antiferromagnetic", "kind_of_order_is_decided_in_this_method": true, "net_moment_μB_per_formula_unit": 0.0, "dimensions_of_bonding": 3, "is_polar": false, "nearest_neighbours_Å": {"V–F": 1.91, "Na–F": 2.2}, "neighbours": {"Na": "6 F at 2.20 to 2.61 Å", "V": "6 F (4 at 1.91 and 2 at 2.04 Å) [VF₆ octahedron, angles 87 to 93°]", "F1": "2 V at 2.04 Å (132° apart) and 2 Na at 2.41 Å", "F2": "1 V at 1.91 Å and 3 Na (1 at 2.22, 1 at 2.28 and 1 at 2.61 Å)", "F3": "1 V at 1.91 Å and 2 Na at 2.20 and 2.24 Å"}, "shortest_distances_of_other_pairs_Å": {"Na–Na": 3.17, "Na–V": 3.3, "V–V": 3.72}, "lowest_mixture_of_other_formulas": [{"formula": "Na3VF6", "space_group": "P2_1/c", "share_of_atoms": 0.625, "formation_energy_eV_per_atom": -3.127, "structure_is_from": "the Materials Project"}, {"formula": "NaVF4", "space_group": "P2_1/c", "share_of_atoms": 0.375, "formation_energy_eV_per_atom": -3.175}], "energy_above_that_mixture_meV_per_atom": 2}, "notes_on_the_results": {"notes": ["The lowest orders that were compared lie within 1 meV per magnetic atom of each other, so in this method the crystal would order only below about 10 K, if at all, unless other pairs of spins couple more strongly.", "Through its 6 F, Na shares a face with 1 Na, edges with 1 Na and 2 V, and corners with 4 Na (Na–F–Na 112 to 115°) and 3 V. Through its 6 F, V shares edges with 4 Na, and corners with 6 Na and 2 V (V–F–V 132°).", "Another structure of this formula, one from the Materials Project in space group P2_1/c, lies 3 meV per atom below the crystal, which counts as a tie, and its volume is about 4% smaller.", "Occupations of the d shells' natural orbitals, out of 1 for each spin, with U = 1 eV on V: V, majority 0.99 × 2, 0.24, 0.16, 0.12 and minority 0.20, 0.15, 0.10, 0.07, 0.06.", "The electrons with a U may settle in several states, and this is the lowest that a search found in this cell.", "The band gap is direct, at the zone-boundary point k = (0.5, 0.5, −0.5). The conduction bands are as low at the zone-boundary point k = (0.5, 0.5, 0), to within 0.01 eV. Here k is in the reciprocal axes of the conventional cell."]}, "run_times": {"relaxation_and_ground_state": ["The learned potential PET-OMat, first guess at the structure, which DFT may not use (16 atoms): 9 s on 4 vCPUs (AMD EPYC).", "r²SCAN+U single point, 11 runs: from 7 s (16 atoms, 30 k-points, light settings) to 27 s (32 atoms, 15 k-points, spin-polarised, light settings) on 4 vCPUs (AMD EPYC), summing to 2.8 min.", "r²SCAN+U single point, 8 runs (spin-polarised): from 8 s (32 atoms, 18 k-points, light settings) to 23 s (16 atoms, 200 k-points) on 16 vCPUs, summing to 1.7 min.", "r²SCAN+U search for the lowest filling of the orbitals, 2 runs (16 atoms, 15 k-points, spin-polarised, light settings): 11 s to 1.8 min each on 4 vCPUs (AMD EPYC).", "r²SCAN+U relaxation (16 atoms, 45 k-points, spin-polarised, 7 steps): 15 s on 16 vCPUs (AMD EPYC).", "r²SCAN+U single point with band energies, 2 runs (16 atoms, 200 k-points, spin-polarised): 29 s (bands at 158 k-points) and 32 s (bands at 118 k-points) on 16 vCPUs (AMD EPYC).", "Together these used 66 vCPU-minutes."]}}